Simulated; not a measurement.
{"material": "amorphous B₀.₈Mg₀.₂O₁.₄ on 4H-SiC", "family": "amorphous insulators on GaN and silicon carbide", "design": {"channel": "4H-SiC", "host": "B", "guest": "Mg", "share": 0.2, "nitrogen": 0}, "what": "one cell of amorphous B₀.₈Mg₀.₂O₁.₄", "formula": "Mg11B44O77", "method": "Quenched from the melt with the learned potential PET-MAD, which also gave the vibrations, and relaxed with its cell in r²SCAN (our DFT code). The gap with vibrations is from one snapshot, so its difference from the gap at rest is noisy. A gap is at Γ. It passes over one filled level for every 20 anions, and up to as many empty ones that are spread over fewer than ten atoms. The optical permittivity is from r²SCAN in VASP.", "check_against_measurements": {"summary": "Barriers for holes were compared with 18 photoemission values from three groups, mostly of simple oxides on GaN. A change of insulator within one group's values was 0.63 eV off, against 1.03 eV for predicting no change, but among the metal oxides alone it was hardly better than predicting no change. Barriers for electrons failed the same check (1.6 eV off, no better than no change), and oxynitrides, the interface's own dipole and the other properties are unchecked.", "properties": {"barrier for holes": {"bar": "missed, with an error in a change of 0.63 eV, where 0.5 was allowed and predicting no change gives 1.03", "least_change_taken_as_resolved": "0.65 eV"}}, "failed": {"barrier for electrons": "an error in a change of 1.63 eV, against a bar of 0.50 and 1.60 for predicting no change"}}, "caveats": ["The hybrid's gaps of these glasses can miss those of real films by about 2 eV either way. Silica's is 9.9 eV against a measured 8.9 (Afanas'ev and Stesmans, 2000), and MgO's barriers on GaN are 2.3 eV for holes and 0.1 for electrons, against a measured 1.2 and 2.8 (Supardan and colleagues, 2019)."], "caution": "Some of these results are doubtful; see the notes after them.", "quench_ps": 15.0, "partly_crystallised": false, "density_g_cm3": 1.874, "optical_permittivity_zz": 2.146, "gap_ev": {"r2scan": 5.302, "hse06": 6.343, "dielectric_dependent_pbe0": 9.215, "dielectric_dependent_pbe0_with_vibrations": 8.828}, "cations": {"B": {"anions_around": 3.068, "median_bond_angstrom": 1.373}, "Mg": {"anions_around": 4.818, "median_bond_angstrom": 2.039}}, "largest_force_left_ev_angstrom": 0.047, "structure_from_learned_potential": {"lattice_angstrom": [[12.079, 0.0, 0.0], [0.0, 12.079, 0.0], [0.0, 0.0, 12.079]], "sites_fractional": [["O", 0.0765, 0.8707, 0.5355], ["B", 0.5756, 0.022, 0.2712], ["B", 0.2607, 0.8752, 0.1038], ["Mg", 0.3202, 0.3167, 0.5211], ["O", 0.6855, 0.4363, 0.7118], ["O", 0.2559, 0.5012, 0.3188], ["O", 0.8005, 0.5354, 0.5861], ["O", 0.2097, 0.2278, 0.4227], ["B", 0.5206, 0.0618, 0.6916], ["O", 0.407, 0.4049, 0.4134], ["B", 0.178, 0.7954, 0.9348], ["O", 0.7466, 0.1473, 0.0536], ["O", 0.8202, 0.9415, 0.2092], ["Mg", 0.3939, 0.9948, 0.894], ["O", 0.1448, 0.8822, 0.8778], ["O", 0.9258, 0.5781, 0.3814], ["O", 0.7916, 0.1771, 0.4314], ["Mg", 0.3217, 0.9955, 0.3146], ["B", 0.3591, 0.4604, 0.3276], ["O", 0.7322, 0.5949, 0.3424], ["O", 0.2648, 0.4168, 0.6408], ["O", 0.6107, 0.3971, 0.3364], ["Mg", 0.6696, 0.8311, 0.5397], ["O", 0.7299, 0.0757, 0.8741], ["O", 0.0084, 0.7551, 0.3915], ["B", 0.259, 0.5976, 0.2509], ["O", 0.01, 0.3531, 0.2788], ["O", 0.4354, 0.7478, 0.2228], ["B", 0.2494, 0.5258, 0.6464], ["B", 0.5391, 0.7984, 0.2455], ["B", 0.043, 0.0447, 0.3519], ["B", 0.4172, 0.8149, 0.4773], ["O", 0.7417, 0.7853, 0.3915], ["O", 0.4765, 0.3503, 0.9678], ["B", 0.4664, 0.1779, 0.3608], ["O", 0.6037, 0.0749, 0.1681], ["B", 0.6973, 0.1346, 0.1547], ["B", 0.2921, 0.7178, 0.6155], ["O", 0.2422, 0.744, 0.716], ["B", 0.0489, 0.4104, 0.194], ["O", 0.0042, 0.6585, 0.0322], ["O", 0.8198, 0.0286, 0.7136], ["B", 0.7348, 0.7298, 0.7634], ["B", 0.4991, 0.3736, 0.3228], ["B", 0.6495, 0.461, 0.8143], ["O", 0.3645, 0.4899, 0.8855], ["O", 0.7491, 0.1849, 0.2445], ["Mg", 0.4507, 0.5968, 0.1526], ["O", 0.657, 0.3787, 0.8919], ["B", 0.027, 0.8574, 0.4359], ["O", 0.4418, 0.4595, 0.2464], ["O", 0.9102, 0.6906, 0.5459], ["O", 0.0034, 0.1357, 0.3061], ["B", 0.0478, 0.9534, 0.6106], ["O", 0.4396, 0.1986, 0.4701], ["B", 0.8234, 0.5335, 0.3655], ["Mg", 0.1513, 0.5915, 0.0355], ["B", 0.1757, 0.3638, 0.032], ["B", 0.7016, 0.7041, 0.3281], ["B", 0.3158, 0.2224, 0.9437], ["O", 0.7964, 0.8334, 0.0339], ["B", 0.9512, 0.5807, 0.0973], ["O", 0.5543, 0.9063, 0.252], ["O", 0.9859, 0.9462, 0.3723], ["O", 0.604, 0.5629, 0.8352], ["O", 0.183, 0.6868, 0.8921], ["O", 0.5094, 0.543, 0.0076], ["O", 0.1568, 0.0395, 0.3796], ["O", 0.3032, 0.9648, 0.0473], ["B", 0.6909, 0.1401, 0.9557], ["B", 0.7225, 0.0458, 0.7656], ["O", 0.1487, 0.4412, 0.9585], ["O", 0.302, 0.0619, 0.4926], ["O", 0.4699, 0.0698, 0.3217], ["O", 0.7884, 0.9426, 0.5358], ["B", 0.5785, 0.3106, 0.9373], ["O", 0.2671, 0.1107, 0.1809], ["O", 0.3589, 0.1299, 0.9927], ["O", 0.2636, 0.6929, 0.3089], ["O", 0.4826, 0.2625, 0.2899], ["O", 0.7431, 0.7162, 0.644], ["O", 0.8429, 0.5702, 0.0954], ["O", 0.5708, 0.7188, 0.9517], ["O", 0.595, 0.2009, 0.9457], ["O", 0.2692, 0.0111, 0.797], ["B", 0.3931, 0.1171, 0.5482], ["O", 0.1018, 0.9627, 0.7066], ["B", 0.948, 0.6727, 0.4396], ["O", 0.1345, 0.3488, 0.1384], ["B", 0.1773, 0.9529, 0.7896], ["B", 0.5647, 0.6107, 0.9307], ["O", 0.8071, 0.6834, 0.8286], ["O", 0.6261, 0.031, 0.7076], ["O", 0.2086, 0.7943, 0.045], ["O", 0.315, 0.2413, 0.8289], ["B", 0.3322, 0.7844, 0.2831], ["O", 0.032, 0.5143, 0.1551], ["O", 0.2541, 0.2859, 0.009], ["O", 0.4585, 0.1141, 0.7763], ["O", 0.2898, 0.6079, 0.5803], ["O", 0.1907, 0.5576, 0.7447], ["Mg", 0.8478, 0.6913, 0.9806], ["B", 0.2035, 0.664, 0.783], ["B", 0.8509, 0.9986, 0.608], ["O", 0.4729, 0.0446, 0.5927], ["B", 0.3651, 0.1742, 0.7463], ["O", 0.2748, 0.8709, 0.2143], ["B", 0.8076, 0.8884, 0.121], ["B", 0.7152, 0.4635, 0.6077], ["B", 0.7301, 0.137, 0.3513], ["O", 0.3427, 0.193, 0.6379], ["O", 0.6626, 0.4116, 0.5232], ["O", 0.3623, 0.849, 0.3794], ["B", 0.2188, 0.1182, 0.4403], ["B", 0.5742, 0.8084, 0.8738], ["O", 0.279, 0.5872, 0.1411], ["O", 0.6191, 0.7162, 0.2488], ["B", 0.6885, 0.4091, 0.4127], ["O", 0.8011, 0.4205, 0.3789], ["Mg", 0.1365, 0.2302, 0.2667], ["Mg", 0.8034, 0.935, 0.3698], ["Mg", 0.2445, 0.4119, 0.8197], ["O", 0.6647, 0.0419, 0.3551], ["B", 0.8201, 0.6453, 0.596], ["B", 0.4446, 0.4592, 0.9499], ["O", 0.6474, 0.8004, 0.7858], ["O", 0.5036, 0.8894, 0.8851], ["Mg", 0.8875, 0.2627, 0.3308], ["B", 0.3064, 0.0758, 0.0854], ["O", 0.962, 0.0222, 0.5855], ["O", 0.3439, 0.7985, 0.5644], ["O", 0.5241, 0.8039, 0.4872]]}, "structure_after_r2scan": {"lattice_angstrom": [[12.036, -0.003, -0.099], [-0.003, 12.328, -0.223], [-0.099, -0.223, 11.799]], "sites_fractional": [["O", 0.0727, 0.8747, 0.5302], ["B", 0.5751, 0.0226, 0.2666], ["B", 0.2588, 0.8851, 0.1073], ["Mg", 0.3158, 0.3153, 0.5178], ["O", 0.7185, 0.4351, 0.7288], ["O", 0.2558, 0.514, 0.3196], ["O", 0.8137, 0.5417, 0.5977], ["O", 0.2015, 0.2276, 0.4227], ["B", 0.5236, 0.0537, 0.6817], ["O", 0.3969, 0.4035, 0.4104], ["B", 0.177, 0.7959, 0.9334], ["O", 0.7479, 0.147, 0.0537], ["O", 0.8149, 0.9521, 0.1995], ["Mg", 0.407, 0.9956, 0.9032], ["O", 0.1449, 0.8751, 0.868], ["O", 0.9143, 0.5854, 0.3722], ["O", 0.7879, 0.1831, 0.4405], ["Mg", 0.3277, 0.9922, 0.3314], ["B", 0.3556, 0.4662, 0.3267], ["O", 0.7183, 0.5957, 0.3386], ["O", 0.2592, 0.4099, 0.6408], ["O", 0.6026, 0.3947, 0.3497], ["Mg", 0.6771, 0.8321, 0.5385], ["O", 0.7175, 0.066, 0.873], ["O", 0.9976, 0.7599, 0.3814], ["B", 0.2573, 0.6043, 0.2486], ["O", 0.0006, 0.3491, 0.2741], ["O", 0.4282, 0.7539, 0.22], ["B", 0.2474, 0.5175, 0.647], ["B", 0.5337, 0.8021, 0.2405], ["B", 0.0354, 0.0455, 0.3507], ["B", 0.4234, 0.8066, 0.4803], ["O", 0.7424, 0.7851, 0.3811], ["O", 0.4809, 0.3514, 0.9677], ["B", 0.4634, 0.1834, 0.3489], ["O", 0.6068, 0.0686, 0.1618], ["B", 0.698, 0.1319, 0.1547], ["B", 0.3, 0.7013, 0.6172], ["O", 0.2507, 0.7322, 0.719], ["B", 0.0432, 0.406, 0.1923], ["O", 0.0028, 0.6526, 0.0387], ["O", 0.819, 0.029, 0.7138], ["B", 0.7358, 0.727, 0.7672], ["B", 0.4919, 0.3751, 0.3227], ["B", 0.6657, 0.4592, 0.8261], ["O", 0.3669, 0.4835, 0.8805], ["O", 0.7442, 0.1852, 0.2495], ["Mg", 0.4541, 0.6012, 0.1561], ["O", 0.6667, 0.3817, 0.9063], ["B", 0.0198, 0.8607, 0.4285], ["O", 0.4414, 0.4653, 0.2481], ["O", 0.9105, 0.6969, 0.543], ["O", 0.9962, 0.1345, 0.3053], ["B", 0.0512, 0.9586, 0.6089], ["O", 0.4395, 0.2046, 0.462], ["B", 0.8123, 0.5379, 0.3602], ["Mg", 0.1485, 0.5861, 0.0314], ["B", 0.1763, 0.3622, 0.0314], ["B", 0.6949, 0.7038, 0.3201], ["B", 0.3223, 0.223, 0.9477], ["O", 0.794, 0.8295, 0.0268], ["B", 0.9489, 0.578, 0.1037], ["O", 0.5529, 0.9075, 0.2511], ["O", 0.9791, 0.9477, 0.3656], ["O", 0.6109, 0.5569, 0.8391], ["O", 0.1788, 0.686, 0.8944], ["O", 0.5101, 0.5411, 0.0095], ["O", 0.148, 0.0399, 0.3841], ["O", 0.3019, 0.9727, 0.0536], ["B", 0.6891, 0.1391, 0.954], ["B", 0.7181, 0.0341, 0.7619], ["O", 0.1479, 0.4359, 0.9562], ["O", 0.3034, 0.0694, 0.4848], ["O", 0.4677, 0.0755, 0.3095], ["O", 0.7947, 0.9419, 0.5297], ["B", 0.5849, 0.3144, 0.9416], ["O", 0.2501, 0.1234, 0.1799], ["O", 0.3613, 0.1328, 0.9999], ["O", 0.2562, 0.702, 0.3046], ["O", 0.4761, 0.2664, 0.279], ["O", 0.7452, 0.7201, 0.6444], ["O", 0.8394, 0.5733, 0.1047], ["O", 0.5646, 0.7132, 0.9568], ["O", 0.5995, 0.2062, 0.9418], ["O", 0.2831, 0.9957, 0.8013], ["B", 0.3981, 0.1244, 0.5403], ["O", 0.1125, 0.9715, 0.7033], ["B", 0.9404, 0.6795, 0.4317], ["O", 0.1298, 0.3454, 0.1362], ["B", 0.1863, 0.9476, 0.7881], ["B", 0.565, 0.6065, 0.9333], ["O", 0.8097, 0.6771, 0.8286], ["O", 0.6243, 0.0074, 0.6982], ["O", 0.2071, 0.804, 0.0461], ["O", 0.3245, 0.2357, 0.8303], ["B", 0.3277, 0.7897, 0.2841], ["O", 0.0292, 0.5083, 0.156], ["O", 0.2606, 0.2908, 0.01], ["O", 0.4663, 0.1068, 0.7718], ["O", 0.293, 0.5933, 0.5802], ["O", 0.1885, 0.553, 0.7455], ["Mg", 0.8488, 0.6863, 0.9857], ["B", 0.2044, 0.6581, 0.7846], ["B", 0.8547, 0.0004, 0.6061], ["O", 0.4789, 0.0502, 0.5769], ["B", 0.3772, 0.1734, 0.7453], ["O", 0.2728, 0.8803, 0.2208], ["B", 0.8037, 0.8917, 0.1124], ["B", 0.7327, 0.4684, 0.6219], ["B", 0.7268, 0.1393, 0.3579], ["O", 0.3525, 0.195, 0.636], ["O", 0.6688, 0.4216, 0.5374], ["O", 0.3631, 0.8484, 0.3877], ["B", 0.2126, 0.1212, 0.4379], ["B", 0.5779, 0.8051, 0.8872], ["O", 0.2797, 0.5886, 0.1371], ["O", 0.611, 0.7172, 0.2387], ["B", 0.6852, 0.4141, 0.4226], ["O", 0.7944, 0.4283, 0.3809], ["Mg", 0.13, 0.2246, 0.2584], ["Mg", 0.7989, 0.9337, 0.3611], ["Mg", 0.2429, 0.4053, 0.8173], ["O", 0.6625, 0.0447, 0.3566], ["B", 0.8254, 0.6506, 0.5986], ["B", 0.4468, 0.4568, 0.9489], ["O", 0.649, 0.7943, 0.7964], ["O", 0.5166, 0.8908, 0.9079], ["Mg", 0.8823, 0.2619, 0.3332], ["B", 0.2999, 0.0834, 0.0893], ["O", 0.9651, 0.0282, 0.5884], ["O", 0.3557, 0.7769, 0.5669], ["O", 0.5317, 0.8012, 0.4852]]}, "notes_on_the_results": {"known_limit": "Against 12 measured cases on GaN and SiC, ten of this method's conduction edges were within about 0.8 eV, as often high as low. MgO's was about 3 eV too low, and that of an oxide of Al and Ti 1.5 eV too high. So a change in the barrier for electrons between insulators was no better than predicting none. "}, "run_times": ["r²SCAN and HSE06 on the channel's crystal in our DFT code (8 atoms): 8 s on 16 vCPUs (Intel Xeon).", "melt, quench and vibrations of the glass with PET-MAD, 6 runs (132 atoms): 3,527 to 3,620 s each on 4 vCPUs (AMD EPYC).", "r²SCAN relaxation of the glass in our DFT code, 6 runs (132 atoms): 134 to 739 s each on 16 vCPUs (AMD EPYC, Intel Xeon).", "levels of the glass in our DFT code, once with HSE06 and twice with dielectric-dependent PBE0, 6 runs (132 atoms): 233 to 580 s each on 16 vCPUs (AMD EPYC, Intel Xeon).", "melt and quench of the insulator on the channel with PET-MAD, 10 runs (300 atoms): 904 to 1,812 s each on 16 vCPUs (AMD EPYC, Intel Xeon).", "r²SCAN relaxation of the stack in our DFT code, 10 runs (396 atoms): 189 to 757 s each on 16 vCPUs (AMD EPYC, Intel Xeon)."]}